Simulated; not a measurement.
{"formula": "Sr2Ta2O7", "space_group": "Cmcm", "property": "refractive index and optical absorption", "method": {"name": "r²SCAN by independent particles, moved to HSE06's gap, without excitons, local fields, phonons or spin–orbit coupling", "program": "dft", "known_error": "In our tests on 54 crystals with direct gaps over 1.2 eV, it missed the refractive index measured below the gap by 3% on average, while Abbe numbers were about a quarter too high, and absorption near the edge was often only half the measured."}, "notes": ["The onsets share the error of HSE06's gap. In our tests on 35 oxides of early transition metals to which it gave over 4 eV, HSE06's gap was always wider than the measured one, mostly an edge of absorption, by 1.0 eV on average.", "The remaining notes are on the crystal's structure and ground state.", "In a wide-gap oxide of Ti, V, Nb, Ta, Mo or W, the gap in r²SCAN is typically 0 to 15% below the measured edge of absorption, by our tests."], "structure": {"cell": {"a": 3.958, "b": 27.316, "c": 5.702}, "sites": [["Sr", "4c", 0, 0.2865, 0.25], ["Sr", "4c", 0, 0.5533, 0.25], ["Ta", "4c", 0, 0.1597, 0.25], ["Ta", "4c", 0, 0.945, 0.25], ["O", "4a", 0, 0, 0], ["O", "4c", 0, 0.453, 0.25], ["O", "4c", 0, 0.6493, 0.25], ["O", "8f", 0, 0.0992, 0.008], ["O", "8f", 0, 0.2063, 0.0119]], "relaxed_in": "r²SCAN", "starting_structure": "a calculated one from the Materials Project"}, "values": {"refractive_index_at_long_wavelengths": 1.99, "electronic_permittivity": 3.95, "refractive_index_at_589_nm": 2.03, "refractive_index_at_589_nm_by_polarisation": {"along a": 2.02, "along b": 2.01, "along c": 2.06}, "birefringence_at_long_wavelengths": 0.048, "birefringence_at_589_nm": 0.052, "abbe_number": 33, "onset_of_direct_absorption_at_1_per_μm_eV": 5.15, "onset_above_band_gap_eV": 0.68, "onset_of_direct_absorption_at_10_per_μm_eV": 5.5, "direct_absorption_at_589_nm_per_μm": 0, "efficiency_of_an_ideal_solar_cell_0.5_μm_thick_by_direct_absorption_percent": 0.0}, "ground_state": {"method": "r²SCAN", "program": "dft", "energy_above_hull_meV_per_atom": 0, "magnetic_order": "none"}, "notes_on_the_results": {"notes": ["Every transition is moved up by 0.99 eV, which makes the least direct gap 4.46 eV, as in HSE06. That is also its band gap.", "The transition across r²SCAN's least direct gap, at Γ, is forbidden or nearly so: its Kane energy 2|p|²/m is under 0.01 eV. The first transition at that point whose mean Kane energy is 1 eV or more lies 1.00 eV higher.", "Direct absorption that is under 1 per μm, but can still matter in a thick piece, begins at the least direct gap of 4.46 eV.", "Some polarisation reaches 1 per μm at 5.03 eV, and at 5.46 eV all of them do, a spread of 0.42 eV. By axis, it is first reached at 5.03 eV along a, 5.46 eV along b and 5.17 eV along c.", "Up to 11 eV, the mean ε₂, smoothed, has peaks of 6.2 at 7.3 eV and 4.5 at 10.2 eV."]}, "run_times": {"this_property": ["HSE06 single point with band energies (22 atoms, 36 k-points, bands at 4 k-points): 2.1 min on 16 vCPUs (AMD EPYC).", "r²SCAN single point with independent-particle optics, 2 runs (22 atoms, 80 k-points): 36 s (1 k-point for the optics, 75 empty bands) and 18 min (107 empty bands) on 4 vCPUs (Intel Xeon).", "Together these used 1.8 vCPU-hours."]}}